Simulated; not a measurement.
{"formula": "RbBiGe2Cl8", "space_group": "P-1", "property": "electric field gradients and quadrupole couplings", "method": {"name": "r²SCAN+rVV10", "program": "dft", "known_error": "In our tests on 74 crystals, 83 quadrupole couplings of various elements lay typically 10% from the measured ones, and within 25% four times in five, though small ones can be far off."}, "notes": ["The gradients are for atoms at rest. Vzz is the tensor's principal value of largest size. A coupling is the size of eQVzz/h, for the isotope's tabulated quadrupole moment Q (Stone, IAEA, INDC(NDS)-0833, 2021, and for Bi arXiv:2503.19488). A site's number counts its element's sites in the structure's order. The gradients are calculated with harder PAW data than usual, which can change the gradients at elements other than Bi by about a tenth.", "Spin–orbit coupling is left out, which can move the gradients at and beside Bi. In our tests it moved some heavy elements' by next to nothing, and Bi's in Bi₂Se₃ by over half.", "The remaining notes are on the crystal's structure and ground state.", "Without spin–orbit coupling, the gap in r²SCAN+rVV10 of a compound of Pb, Bi or Po can be far wider than the real one, as it is in PbTe and Bi₂Te₃.", "With spin–orbit coupling a gap in r²SCAN+rVV10 is usually too narrow, so it needn't be nearer the real one than the gap without."], "structure": {"cell": {"a": 5.99, "b": 6.688, "c": 9.175, "alpha": 97.68, "beta": 86.93, "gamma": 91.66}, "sites": [["Rb", "1a", 0, 0, 0], ["Bi", "1b", 0, 0, 0.5], ["Ge", "2i", 0.4863, 0.518, 0.2562], ["Cl", "2i", 0.2432, 0.166, 0.2915], ["Cl", "2i", 0.2561, 0.657, 0.4674], ["Cl", "2i", 0.2771, 0.1456, 0.7182], ["Cl", "2i", 0.2502, 0.6035, 0.0886]], "relaxed_in": "r²SCAN+rVV10", "starting_structure": "a calculated one from the Alexandria database"}, "values": {"sites": {"Rb": {"Vzz_1e21_V_per_m2": -5.29, "asymmetry": 0.38, "isotope": "87Rb", "quadrupole_coupling_size_MHz": 17.1, "highest_NQR_line_MHz": 8.74}, "Bi": {"Vzz_1e21_V_per_m2": -17.8, "asymmetry": 0.78, "Vzz_axis": "towards a neighbouring Cl", "isotope": "209Bi", "quadrupole_coupling_size_MHz": 181, "highest_NQR_line_MHz": 28.7}, "Ge": {"Vzz_1e21_V_per_m2": -12.1, "asymmetry": 0.43, "isotope": "73Ge", "quadrupole_coupling_size_MHz": 57.4, "highest_NQR_line_MHz": 9.43}, "Cl1": {"Vzz_1e21_V_per_m2": 12.6, "asymmetry": 0.29, "isotope": "35Cl", "quadrupole_coupling_size_MHz": 25.0, "highest_NQR_line_MHz": 12.7}, "Cl2": {"Vzz_1e21_V_per_m2": 14.7, "asymmetry": 0.67, "isotope": "35Cl", "quadrupole_coupling_size_MHz": 29.1, "highest_NQR_line_MHz": 15.6}, "Cl3": {"Vzz_1e21_V_per_m2": 12.2, "asymmetry": 0.63, "isotope": "35Cl", "quadrupole_coupling_size_MHz": 24.1, "highest_NQR_line_MHz": 12.8}, "Cl4": {"Vzz_1e21_V_per_m2": 14.8, "asymmetry": 0.11, "isotope": "35Cl", "quadrupole_coupling_size_MHz": 29.2, "highest_NQR_line_MHz": 14.6}}}, "ground_state": {"method": "r²SCAN+rVV10", "program": "dft", "energy_above_hull_meV_per_atom": 63, "magnetic_order": "none"}, "notes_on_the_results": {"notes": ["By Löwdin's projections, Bi's p orbital along the axis of Vzz holds 0.62 electrons, and the two across it 0.59 each on average. These counts move charge from anions to cations, so they compare only between sites with like neighbours, and to about 0.03 electron. In our tests an imbalance of under 0.2 electron followed the gradient poorly."]}, "run_times": {"this_property": ["r²SCAN+rVV10 single point with electric field gradients (12 atoms, 120 k-points, 800 eV cutoff): 46 s on 16 vCPUs (Intel Xeon).", "r²SCAN+rVV10 single point (12 atoms, 120 k-points): 24 s on 16 vCPUs (Intel Xeon).", "Together these used 19 vCPU-minutes."]}}